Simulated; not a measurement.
{"formula": "Li8GeO6", "space_group": "P6_3cm", "property": "effective masses", "method": {"name": "r²SCAN without spin–orbit coupling or phonons, as the bare bands' conductivity masses, averaged over each edge's carriers at 300 K", "program": "The DFT code and BoltzTraP2 26.3.1", "known_error": "We have no test on bands as narrow as its holes', whose masses depend strongly on the functional, and whose real carriers often hop as small polarons, while in our tests the electrons' masses of 12 semiconductors were 8% off HSE06's."}, "notes": ["A carrier's mass is the harmonic mean over directions.", "The distance to the next band is the least at one k-point, among the states within 0.1 eV of the edge.", "The remaining notes are on the crystal's structure and ground state.", "The gap in r²SCAN is typically 20 to 30% too narrow, by our tests."], "caution": "The crystal's structure or ground state is in some doubt; see the notes after the results.", "structure": {"cell": {"a": 5.473, "c": 10.673}, "sites": [["Li", "4b", "1/3", "2/3", 0], ["Li", "6c", 0.3125, 0, 0.1399], ["Li", "6c", 0.3969, 0, 0.7793], ["Ge", "2a", 0, 0, 0.4108], ["O", "2a", 0, 0, 0.2427], ["O", "4b", "1/3", "2/3", 0.1911], ["O", "6c", 0.3065, 0, 0.9578]], "relaxed_in": "r²SCAN", "starting_structure": "a measured one from the Crystallography Open Database"}, "values": {"electron_mass_mₑ": 0.64, "electron_masses_by_direction_mₑ": {"in the ab plane": 0.65, "along c": 0.61}, "electron_density_of_states_mass_mₑ": 0.63, "effective_density_of_conduction_states_at_300_K_per_cm3": 1.2e+19, "conduction_bottom_at": "Γ", "distance_to_the_next_conduction_band_eV": 0.85, "hole_mass_mₑ": 6.7, "hole_masses_by_direction_mₑ": {"in the ab plane": 5.0, "along c": 20}, "hole_density_of_states_mass_mₑ": 11, "effective_density_of_valence_states_at_300_K_per_cm3": 8.7e+20, "valence_top_at": "Γ", "distance_to_the_next_valence_band_eV": 0.0}, "ground_state": {"method": "r²SCAN", "program": "dft", "energy_above_hull_meV_per_atom": 4, "magnetic_order": "none"}, "notes_on_the_results": {"notes": ["Two bands meet at the valence top.", "The remaining notes are on the crystal's structure and ground state.", "Learned potentials relaxed some other structures of this formula and put them higher, and DFT didn't calculate them, so one may still be lower."]}, "run_times": {"this_property": ["r²SCAN single point with band energies, 5 runs (30 atoms, 75 k-points): from 9 s (bands at 30 k-points) to 53 s (bands at 320 k-points) on 16 vCPUs (AMD EPYC), summing to 2.1 min.", "BoltzTraP2, band interpolation and Boltzmann transport (30 atoms, 10 bands, 122 irreducible k-points): 5 s on 4 vCPUs (AMD EPYC).", "Together these used 34 vCPU-minutes."]}}